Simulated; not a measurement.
{"formula": "ScAl2CON", "space_group": "R-3m", "property": "refractive index and optical absorption", "method": {"name": "r²SCAN by independent particles, moved to HSE06's gap, without excitons, local fields, phonons or spin–orbit coupling", "program": "dft", "known_error": "In our tests on 54 crystals with direct gaps over 1.2 eV, it missed the refractive index measured below the gap by 3% on average, while Abbe numbers were about a quarter too high, and absorption near the edge was often only half the measured."}, "notes": ["The onsets share the error of HSE06's gap. In our tests on 150 semiconductors to which it gave 1 to 4 eV, HSE06 missed the measured gap by 0.3 eV on average, and was up to about 1 eV too narrow in ionic ones."], "caution": "Some of these results are doubtful; see the notes after them.", "structure": {"cell": {"a": 3.226, "c": 44.404}, "sites": [["Sc", "3a", 0, 0, 0], ["Sc", "3b", 0, 0, 0.5], ["Al", "6c", 0, 0, 0.1172], ["Al", "6c", 0, 0, 0.2686], ["C", "6c", 0, 0, 0.1996], ["O", "6c", 0, 0, 0.3104], ["N", "6c", 0, 0, 0.0734]], "relaxed_in": "r²SCAN", "starting_structure": "a calculated one from the Materials Cloud three-dimensional crystals database, as copied in the data set Massive Atomic Diversity"}, "values": {"refractive_index_at_long_wavelengths": 2.45, "electronic_permittivity": 6.01, "refractive_index_at_589_nm": 2.65, "refractive_index_at_589_nm_by_polarisation": {"across c": 2.67, "along c": 2.61}, "birefringence_at_long_wavelengths": 0.012, "birefringence_at_589_nm": 0.052, "abbe_number": null, "onset_of_direct_absorption_at_1_per_μm_eV": 2.79, "onset_above_band_gap_eV": 1.7, "onset_of_direct_absorption_at_10_per_μm_eV": 3.0, "direct_absorption_at_589_nm_per_μm": 0.012, "efficiency_of_an_ideal_solar_cell_0.5_μm_thick_by_direct_absorption_percent": 2.6}, "ground_state": {"method": "r²SCAN", "program": "dft", "energy_above_hull_meV_per_atom": 24, "magnetic_order": "none"}, "notes_on_the_results": {"notes": ["Every transition is moved up by 1.00 eV, which makes the least direct gap 1.91 eV, as in HSE06. The band gap in HSE06 is 1.09 eV, and without phonons nothing is absorbed between the two.", "The transition across r²SCAN's least direct gap, at Γ, is forbidden or nearly so: its Kane energy 2|p|²/m is under 0.01 eV. The first transition at that point whose mean Kane energy is 1 eV or more lies 1.95 eV higher.", "Direct absorption that is under 1 per μm, but can still matter in a thick piece, begins at the least direct gap of 1.91 eV.", "The polarisations' onsets lie close together: their spread, from where one reaches 1 per μm to where all do, is 0.02 eV.", "Up to 9 eV, the mean ε₂, smoothed, has peaks of 5.3 at 3.2 eV and 7.1 at 7.1 eV.", "Light of 589 nm lies above the direct gap, so the index there is the real part of a complex one, which we haven't tested and which can change fast with the wavelength. The mean index rises by 0.2331 from 656 to 486 nm, for an Abbe number of 7.1, which doesn't count, since the crystal absorbs at or near those wavelengths.", "Sunlight (AM1.5G) offers 44.5 mA/cm² above the band gap of 1.09 eV, of which a film 500 nm thick on a mirror, with no reflection at its front, absorbs 3.8. With only the radiative loss of a perfect absorber with that gap, a film's efficiency would be 2.6%. That counts only direct absorption. With so indirect a gap a real film also absorbs with a phonon's help, as silicon does, and could be far more efficient. That is as uncertain as the absorption near the edge.", "The shift exceeds the gap that it corrects, so the strength of the absorption near the edge is uncertain.", "The remaining notes are on the crystal's structure and ground state.", "In r²SCAN, a gap as narrow as this crystal's is often half the real one, or less."]}, "run_times": {"this_property": ["HSE06 single point with band energies (12 atoms, 169 k-points, bands at 3 k-points): 17 min on 16 vCPUs (AMD EPYC).", "r²SCAN single point with independent-particle optics, 2 runs (12 atoms, 242 k-points): 7 s (1 k-point for the optics, 26 empty bands) and 2.0 min (42 empty bands) on 4 vCPUs (AMD EPYC).", "Together these used 4.6 vCPU-hours."]}}